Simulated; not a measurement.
{"formula": "Y5Zn2Sn", "space_group": "I4/mcm", "property": "magnetic ground state among collinear orders", "method": {"name": "r²SCAN", "program": "dft", "known_error": "On metals with no moment on V to Ni or in an f shell in our tests, it told rightly whether a magnet has a net moment or is an antiferromagnet in 4 of 7, gave moments to 7 of 18 that have no magnetic order, and made weak magnets' moments several times too large. Its competing phases and elements may have used any of our builds. Put on one zero, their energies agreed within 0.13 meV per atom in nine of ten, but about one magnetic run in fifty ended in another state."}, "notes": ["The values leave out spin–orbit coupling."], "structure": {"cell": {"a": 8.06, "c": 13.029}, "sites": [["Y", "4c", 0, 0, 0], ["Y", "16l", 0.1576, 0.6576, 0.1445], ["Zn", "8h", 0.3676, 0.8676, 0], ["Sn", "4a", 0, 0, 0.25]], "relaxed_in": "r²SCAN", "starting_structure": "a calculated one from the Alexandria database"}, "values": {"magnetic_order": "none", "kind_of_order_is_decided_in_this_method": true, "net_moment_μB_per_formula_unit": 0.0}, "ground_state": {"method": "r²SCAN", "program": "dft", "energy_above_hull_meV_per_atom": 4}, "notes_on_the_results": {"notes": ["No lower state came from starting with parallel or opposed spins."]}}